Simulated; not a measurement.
{"property": "how strain changes a hop's barrier", "host": "zircon-type HfSiO4", "formula": "HfSiO4", "defect": "C on a site of O paired with a vacancy of O", "symbol": "C_O–v_O", "method": "Plane-wave PAW DFT in our DFT code, in a supercell of 180 sites with one k-point away from Γ, Gaussian smearing of 0.01 eV and no symmetry, at 0 K and without vibrations, dispersion or spin–orbit coupling. The starts are the lowest form and the highest saddle of the lowest path for long-range travel that a search with elastic bands had found in r²SCAN, without strain and with an older build. That path keeps the vacancy within 4.2 Å of the guest. r²SCAN relaxed the atoms to 0.005 eV/Å without strain, and to 0.01 at each strain of the series. The saddle, to twice those forces, came from a minimum-mode search that tested its curvature and order once but not its ends, and was mostly followed by relaxations across that mode and our own Newton steps along it. HSE06, PBEsol and DD-r²SCAN each moved the atoms again, without strain. Each method has its own lattice and elastic constants, and its cutoff's middle is 570 eV in r²SCAN, 510 eV in HSE06, 510 eV in PBEsol and 570 eV in DD-r²SCAN. DD-r²SCAN is a dielectric-dependent global hybrid on r²SCAN, whose 26.9% of exact exchange is the inverse of r²SCAN's optical permittivity. Each relaxed cell was searched for lower electronic states. A strained one starts from the unstrained structure and magnetic order, so another form may come lower under strain. Dipoles come from the stress less the perfect supercell's, averaged over the defect's own symmetry. Charged formation energies have Kumagai and Oba's correction, with r²SCAN's static permittivity and its slope in the strain. Their dipoles take the band edge's own slope, in place of the program's estimated offset. A barrier is a plain difference of energies.", "known_error": "This kind missed its check against measurements. The main methods missed five measured migration volumes, all small, by 93% of their mean size on average. Only one was in a host with a gap, germanium, where r²SCAN has the right sign but over twice the size. No saddle's anisotropy was checked. A migration volume can depend on the supercell's size, mostly in oxides and Ge. In r²SCAN a larger supercell changed 13 of 77 migration volumes by over 10% and 0.5 Å³, with a median of 19% among those. Ten of them were among the 32 in oxides, and two among the five in Ge.", "definitions": "Strain and stress are positive in tension. The conventional cell's a lies along x and its b in the plane of x and y, and tensors are listed as xx, yy, zz, yz, xz and xy. The elastic dipole is minus the formation energy's slope in the strain, with the atoms' chemical potentials fixed. The relaxation volume is that energy's slope in the pressure, where 1 Å³ is 6.24 meV/GPa. It's the crystal's change of volume at a fixed number of sites. An atom's listed neighbours are only its nearest, and may leave out bonds that are over about a tenth longer. So these volumes and the series leave out the new site that a vacancy's atom may take elsewhere, which its formation volume and enthalpy would include. A charged defect's values depend on where its electrons go, and have the Fermi level tied to the valence band's top unless they name the conduction band. Where a strain splits either edge, dipoles and slopes take its mean. The barrier is the saddle's energy over the lowest form's, which needn't lie beside it, and leaves out the defect's formation. The migration dipole is the saddle's less the mean over the lowest form's orientations, and a positive migration volume means that pressure raises the barrier. Under biaxial strain the crystal is a film on the named plane with a free face, and under uniaxial stress a bar along the named direction with free sides, both by linear elasticity. Slopes are for the printed orientation under each equivalent plane or direction. The series takes at each sign the one that lowers the energy most, as if the defect could turn, and does so for the form and the saddle separately, so it gives the easiest copy of this hop, which needn't be enough for long-range travel. The barrier's slopes hold only while a strain splits the lowest form's orientations by less than kT.", "notes": ["Another path's top lay within 0.15 eV of this saddle, and could come lower under strain.", "This charge needn't be the stable one at a given Fermi level.", "Without strain, one such path runs only along one line, or any equivalent one, and the search found none as low that spreads further.", "PBEsol has no value for the saddle, since its spin was shared out differently.", "In r²SCAN the search for lower electronic states lowered the saddle by 0.17 eV, and the values are for that lower state."], "host_crystal": {"space_group": "I4_1/amd", "a_b_c_Å": {"r²SCAN": [6.581, 6.581, 5.971], "HSE06": [6.591, 6.591, 5.958], "PBEsol": [6.582, 6.582, 5.965], "DD-r²SCAN": [6.552, 6.552, 5.937]}, "volume_per_atom_Å3": {"r²SCAN": 10.78, "HSE06": 10.78, "PBEsol": 10.77, "DD-r²SCAN": 10.62}, "bulk_modulus_GPa": {"r²SCAN": 235, "HSE06": 231, "PBEsol": 226, "DD-r²SCAN": 248}, "elastic_constants_in_r²SCAN_GPa": {"C11": 448, "C12": 69, "C13": 156, "C33": 501, "C44": 117, "C66": 53}, "band_gap_eV": {"r²SCAN": 5.99, "HSE06": 7.24, "PBEsol": 5.37, "DD-r²SCAN": 8.67}, "gap_under_pressure_meV_per_GPa": {"r²SCAN": 24.8, "HSE06": 24.6, "PBEsol": 22.8, "DD-r²SCAN": 24.3}}, "lowest_form": {"charge": -2, "net_spin_μB": 0, "structure_in_r²SCAN": {"point_group_within_0.1_Å": "m", "in_words": "One C has 1 Si at 1.72 Å and 2 Hf at 2.02 to 2.07 Å, and lies 0.17 Å from a site of O, which in the perfect crystal has 3 neighbours at a mean 2.00 Å. A site of O, which in the perfect crystal has 3 neighbours at a mean 2.00 Å, is empty, with 1 Si at 1.40 Å, 1 Hf at 2.04 Å and 1 Hf at 2.24 Å from its middle.", "nearest_atoms_Å": ["C 0.00 0.39 1.09", "Si -0.01 -1.40 -2.07", "Si 0.00 1.64 2.27", "Hf 0.00 -1.60 0.80", "Hf 0.00 1.59 -0.61"]}, "Bader_charges_and_volumes_in_r²SCAN": "C -2.23 e and 17.6 Å³; the perfect host's Hf +2.81 e and 9.4 Å³; the perfect host's O -1.53 e and 13.1 Å³; the perfect host's Si +3.32 e and 2.8 Å³", "elastic_dipole_eV": {"r²SCAN": [6.0, 9.2, 7.8, -0.7, 0.0, 0.0], "HSE06": [5.9, 9.3, 8.0, -0.4, 0.0, 0.0], "PBEsol": [4.8, 8.4, 6.7, -0.5, 0.0, 0.0], "DD-r²SCAN": [6.2, 9.5, 8.2, -0.6, 0.0, 0.0]}, "relaxation_volume_Å3": {"r²SCAN": 5.2, "HSE06": 5.3, "PBEsol": 4.7, "DD-r²SCAN": 5.1}, "relaxation_volume_with_the_Fermi_level_at_the_conduction_band_Å3": {"r²SCAN": -2.7, "HSE06": -2.6, "PBEsol": -2.6, "DD-r²SCAN": -2.7}}, "saddle": {"charge": -2, "net_spin_μB": 0, "structure_in_r²SCAN": {"point_group_within_0.1_Å": "1", "in_words": "One C has 1 Si at 1.70 Å and 2 Hf at 2.03 to 2.09 Å, and lies 0.16 Å from a site of O, which in the perfect crystal has 3 neighbours at a mean 2.00 Å. One O lies between the sites, with 2 Hf at 1.91 to 1.99 Å. A site of O, which in the perfect crystal has 3 neighbours at a mean 2.00 Å, is empty, with 1 Si at 1.57 Å, 1 Hf at 2.18 Å and 1 Hf at 2.49 Å from its middle. A site of O, which in the perfect crystal has 3 neighbours at a mean 2.00 Å, is empty, with 1 Si at 1.50 Å, 1 Hf at 2.17 Å and 1 Hf at 2.38 Å from its middle. The largest moments, in μB, are -0.45 on Si and 0.41 on Si.", "nearest_atoms_Å": ["C -1.13 -0.95 2.00", "O 0.41 0.34 -0.62", "Si 1.83 0.28 1.57", "Si -1.21 0.29 -2.93", "Si -1.25 0.34 3.09", "Hf 2.09 0.30 -1.53", "Hf -1.36 0.22 0.28", "Hf -1.27 -2.92 1.51"]}, "Bader_charges_and_volumes_in_r²SCAN": "C -2.18 e and 16.9 Å³; O -1.27 e and 13.1 Å³", "elastic_dipole_eV": {"r²SCAN": [13.7, 17.8, 26.2, 3.6, 0.7, -1.3], "HSE06": [14.1, 17.9, 26.6, 3.7, 1.1, -1.2], "DD-r²SCAN": [15.2, 18.9, 27.7, 4.0, 1.1, -0.9]}, "relaxation_volume_Å3": {"r²SCAN": 12.4, "HSE06": 12.7, "DD-r²SCAN": 12.6}, "relaxation_volume_with_the_Fermi_level_at_the_conduction_band_Å3": {"r²SCAN": 4.4, "HSE06": 4.8, "DD-r²SCAN": 4.8}}, "hop": {"largest_moves_between_its_ends": "O by (0.8, 0.1, 2.1) Å", "barrier_eV": {"r²SCAN": 3.79, "HSE06": 3.95, "DD-r²SCAN": 4.11}, "migration_dipole_eV": {"r²SCAN": [6.1, 10.2, 18.4, 3.6, 0.7, -1.3], "HSE06": [6.6, 10.4, 18.6, 3.7, 1.1, -1.2], "DD-r²SCAN": [7.4, 11.1, 19.4, 4.0, 1.1, -0.9]}, "migration_volume_Å3": {"r²SCAN": 7.2, "HSE06": 7.4, "DD-r²SCAN": 7.5}, "slopes_of_the_barrier": {"meV_per_%_of_biaxial_strain": {"(0 0 1)": {"r²SCAN": -49, "HSE06": -56, "DD-r²SCAN": -66}}, "meV_per_%_of_strain_under_uniaxial_stress": {"[1 0 0]": {"r²SCAN": -2, "HSE06": -7, "DD-r²SCAN": -12}, "[0 1 0]": {"r²SCAN": -45, "HSE06": -46, "DD-r²SCAN": -51}}}, "classical_rates_with_an_assumed_prefactor_of_1e13_per_s": {"at_400_°C": {"log10_of_hops_per_s": {"r²SCAN": -15.4, "HSE06": -16.6, "DD-r²SCAN": -17.8}, "factor_at_1_GPa_of_pressure": {"r²SCAN": 0.46, "HSE06": 0.45, "DD-r²SCAN": 0.45}, "range_of_the_methods_in_decades": 2.5}}}, "agreement_of_the_methods": "Each of the defect's volumes and slopes has 3 to 4 methods. Of the 8 that aren't close to zero, they agree on every sign, and their range is a median 10% of the largest size. With r²SCAN in VASP at 600 eV, on the same lattice, elastic constants and k-points, the migration volume is 7.3 Å³ against 7.2, which differs by 1% of the host's volume per atom. Its dipole's components change by up to 0.3 eV and its principal values by 0.3, of at most 19.8.", "series_in_r²SCAN": {"hydrostatic_pressure": {"volume_change_%": [-1.5, 0.0, 1.5], "pressure_GPa": [3.67, 0.0, -3.39], "lowest_form": {"mean_distance_from_C_to_its_1_nearest_Si_Å": [1.71, 1.718, 1.726], "mean_distance_from_an_empty_site_of_O_to_its_neighbours_Å": [1.876, 1.895, 1.915]}, "saddle": {"mean_distance_from_C_to_its_1_nearest_Si_Å": [1.691, 1.696, 1.702], "mean_distance_from_an_empty_site_of_O_to_its_neighbours_less_any_that_has_left_its_site_Å": [2.026, 2.05, 2.069]}, "barrier_eV": [3.935, 3.787, 3.622]}, "biaxial_strain_on_(0 0 1)": {"strain_%": [-2.0, -1.0, 0.0, 1.0, 2.0], "stress_GPa": [-9.27, -4.41, 0.0, 3.98, 7.53], "volume_change_per_unit_strain": 1.38, "lowest_form": {"mean_distance_from_C_to_its_1_nearest_Si_Å": [1.707, 1.713, 1.718, 1.723, 1.728], "mean_distance_from_an_empty_site_of_O_to_its_neighbours_Å": [1.862, 1.879, 1.895, 1.912, 1.93]}, "saddle": {"mean_distance_from_C_to_its_1_nearest_Si_Å": [1.701, 1.695, 1.696, 1.699, 1.704], "mean_distance_from_an_empty_site_of_O_to_its_neighbours_less_any_that_has_left_its_site_Å": [2.002, 2.028, 2.05, 2.066, 2.08]}, "barrier_eV": [3.792, 3.818, 3.787, 3.727, 3.656]}, "uniaxial_stress_along_[1 0 0]_unless_another_is_named": {"strain_%": [-1.0, 0.0, 1.0], "stress_GPa": [-4.13, 0.0, 3.83], "volume_change_per_unit_strain": 0.65, "lowest_form": {"direction": ["[1 0 0]", null, "[0 1 0]"], "mean_distance_from_C_to_its_1_nearest_Si_Å": [1.717, 1.718, 1.722], "mean_distance_from_an_empty_site_of_O_to_its_neighbours_Å": [1.896, 1.895, 1.913]}, "saddle": {"direction": ["[1 0 0]", null, "[0 1 0]"], "mean_distance_from_C_to_its_1_nearest_Si_Å": [1.696, 1.696, 1.699], "mean_distance_from_an_empty_site_of_O_to_its_neighbours_less_any_that_has_left_its_site_Å": [2.031, 2.05, 2.049]}, "barrier_eV": [3.79, 3.787, 3.762]}}, "run_times": ["r²SCAN relaxation and search for lower states of the perfect supercell, in our DFT code (180 atoms): 201 s on 16 vCPUs (AMD EPYC).", "r²SCAN relaxation and search for lower states, in our DFT code (179 atoms): 315 s on 16 vCPUs (Intel Xeon).", "r²SCAN relaxations and searches for lower states under strain of the perfect supercell, in our DFT code, 4 runs (180 atoms): 239 to 641 s each on 16 vCPUs (AMD EPYC).", "r²SCAN relaxations and searches for lower states under strain, in our DFT code (179 atoms): 2,660 s on 16 vCPUs (Intel Xeon).", "r²SCAN saddle search and search for lower states, in our DFT code (179 atoms): 2,536 s on 16 vCPUs (AMD EPYC).", "r²SCAN saddle searches and searches for lower states under strain, in our DFT code (179 atoms): 6,690 s on 16 vCPUs (AMD EPYC).", "HSE06 relaxation and search for lower states of the perfect supercell, in our DFT code (180 atoms): 38 s on one H200.", "HSE06 relaxation and search for lower states, in our DFT code (179 atoms): 45 s on one H100.", "HSE06 saddle search and search for lower states, in our DFT code (179 atoms): 62 s on one H100.", "PBEsol relaxation and search for lower states of the perfect supercell, in our DFT code (180 atoms): 111 s on 8 vCPUs (AMD EPYC).", "PBEsol relaxation and search for lower states, in our DFT code (179 atoms): 267 s on 8 vCPUs (AMD EPYC 9755).", "PBEsol saddle search and search for lower states, in our DFT code (179 atoms): 8,390 s on 8 vCPUs (Intel Xeon).", "DD-r²SCAN relaxation and search for lower states of the perfect supercell, in our DFT code (180 atoms): 55 s on one H200.", "DD-r²SCAN relaxation and search for lower states, in our DFT code (179 atoms): 64 s on one H100.", "DD-r²SCAN saddle search and search for lower states, in our DFT code (179 atoms): 288 s on one H100."]}